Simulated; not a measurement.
{"fragment": "CH3N(CH)NH2", "formula": "C2H6N2", "face": "Co(0001)", "about": "Part of a network of reactions for the thermal atomic layer deposition of Co on itself. The slab was cut from the crystal at rev-vdW-DF2's lattice (a = 2.478, c = 4.003 Å), and is 6.0 Å thick, with its lowest 50% of atoms held. It's a magnet in rev-vdW-DF2, with up to 1.7 μB on an atom, and the learned potentials that proposed its structures take no spin. In rev-vdW-DF2's tests of this slab with Cl, CO and an adatom, a finer k-mesh than the energies' moved an energy of adsorption by up to 0.02 eV (1.2%), a wider cell (where the site was the same) by 0.01 eV (0.7%), and more held layers by 0.02 eV (0.9%), where the percentages are of those energies' mean size. r²SCAN+rVV10 makes the clean slab a stronger magnet than rev-vdW-DF2 does (1.80 μB an atom against 1.67), and can stand apart on it: counted from CH₄ and H₂, it puts a C atom 0.67 eV higher, against at most 0.13 on the pure metals without spin.", "method": "Plane-wave PAW DFT. rev-vdW-DF2 made the structures and vibrations, from starts that learned potentials proposed, and r²SCAN+rVV10, optB88-vdW and RPBE are single points on those structures. optB88-vdW is close kin to rev-vdW-DF2, so their agreement shows little, and RPBE has no dispersion, so it binds large fragments too weakly. A star marks what is adsorbed. Each fragment is alone in its cell on a clean face, where a film that grows is crowded and rough. Energies are electronic, with no zero-point energy unless they say so. The slab is Co64, with its lowest 32 atoms held, in a cell of 0.85 nm² by 25 Å, with a dipole correction. Its k-mesh is 2×2 shifted for structures and 3×3 shifted for energies, which are extrapolated from a Gaussian smearing of 0.2 eV. Each energy had a search for lower electronic states. rev-vdW-DF2's also tested for a magnet, and the other methods have spin only where it found one. Free molecules and solids were relaxed in rev-vdW-DF2 too, in cells and meshes of their own, and each method has one cutoff for them and the slab. Atoms count as bonded within 1.22 times the sum of their covalent radii plus 0.1 Å, and hollows of different stacking aren't told apart. Wavenumbers are with the slab held still, so by the reduced mass the stretch of a bond to one of its atoms is too low, by up to about half where that atom is much the lighter.", "search": "The learned potential PET-MAD relaxed 112 starts, which were made by docking it at random sites. It then tried 64 changes to the lowest. Another learned potential relaxed 144 more starts. DFT relaxed 5 of the proposed structures.", "known_errors": ["Against 9 binding energies of H, O and small molecules on Ru, Rh and Ir, derived from measurements, the mean absolute error was 0.33 eV (29% of the mean size) in rev-vdW-DF2, 0.49 (43%) in r²SCAN+rVV10, 0.33 (29%) in optB88-vdW and 0.29 (25%) in RPBE. In rev-vdW-DF2, all of them were too strong. RPBE's error is mostly that of NH₃ and two alkanes, which it binds too weakly or not at all. In rev-vdW-DF2, 7 differences between them of over 0.2 eV (0.61 on average) were 25% off, and 100% had the right sign. So rev-vdW-DF2 missed our pass mark (0.2 eV and 25%, with differences under 50% off and 85% right in sign). Trends between faces are barely tested. No measured case had a halogen, a precursor or a large ligand, or was on Mo or a compound.", "A random 75 early fragments were searched again, about three times as hard and from another seed. In rev-vdW-DF2 that found a state over 0.1 eV lower (3% of a mean formation energy) in 6 of them, by at most 0.8 eV. The larger ones among them had had about 50 to 65 starts on PET-MAD, where later ones have 112."], "first_starts_that_became_something_else_on_PET-MAD": {"CH3N(C)NH2* + H*": 13, "CH3NCH* + NH2*": 1}, "formation_energy_eV": {"reaction": "2 CH4(g) + 2 NH3(g) → CH3N(CH)NH2* + 4 H2(g)", "rev-vdW-DF2": 2.89, "r²SCAN+rVV10": 3.29, "optB88-vdW": 2.95, "RPBE": 4.73, "range": "1.84 eV, 53% of their mean size (0.40 eV without RPBE)", "signs": "agree"}, "in_rev-vdW-DF2": {"bonded": "C to 3 Co; N to 1 Co (×2)", "bonds_to_the_slab_Å": {"C1–Co(s)": [1.89, 2.06, 2.09], "N3–Co(s)": [2.02], "N8–Co(s)": [2.08]}, "own_bonds_Å": {"C1–N3": 1.43, "N3–C4": 1.47, "N3–N8": 1.45}, "bader_charge_e": -0.35, "bader_charges_e": {"C1": -0.13, "N3": -0.72, "C4": 0.31, "N8": -0.68}, "work_function_eV": {"clean": 5.21, "with_it": 3.54}, "d_band_centre_of_the_bonded_atoms_when_clean_eV": -1.39, "moment_of_the_cell_μB": {"clean": 106.89, "with_it": 105.29}, "largest_move_of_a_slab_atom_Å": 0.11, "wavenumbers_cm-1": "111 126 166 220 261 285 316 396 460 539 596 614 765 921 1032 1048 1087 1169 1220 1263 1388 1424 1435 1543 2751 2917 3005 3039 3230 3350", "poses_and_their_eV_above_it_on_the_structures_mesh": [["C to 3 Co; N to 1 Co (×2)", 0.0], ["C to 3 Co; N to 1 Co", 0.1], ["C to 3 Co; N to 1 Co", 0.15], ["C to 3 Co; N to 1 Co", 0.44]], "structure_Å": "C1 0.00 0.00 1.41; H2 0.08 0.93 2.03; N3 -0.93 -0.91 2.02; C4 -1.67 -0.50 3.22; H5 -2.52 -1.18 3.36; H6 -1.01 -0.52 4.10; H7 -2.05 0.51 3.05; N8 -0.42 -2.27 2.07; H9 0.42 -2.30 2.66; H10 -1.16 -2.87 2.47; Co(s) -1.47 -0.59 0.09; Co(s) -0.18 1.55 0.03; Co(s) 1.16 -0.60 0.04; Co(s) -0.15 -2.78 0.07"}, "run_times": ["a search for a fragment's poses with the learned potential PET-MAD (74 atoms): 413 s on 16 vCPUs (Intel Xeon).", "relaxations with a learned potential, and not DFT (74 atoms): 24 s on one shared H100.", "rev-vdW-DF2 relaxation of a slab, 6 runs (64 to 74 atoms): 82 to 627 s each on 16 vCPUs (AMD EPYC, Intel Xeon).", "rev-vdW-DF2 single point on a slab, with a search for lower electronic states, 4 runs (64 to 74 atoms): 125 to 431 s each on 16 vCPUs (AMD EPYC, Intel Xeon).", "r²SCAN+rVV10 single point on a slab, with a search for lower electronic states, 2 runs (64 to 74 atoms): 301 to 385 s each on 16 vCPUs (AMD EPYC).", "optB88-vdW single point on a slab, with a search for lower electronic states, 2 runs (64 to 74 atoms): 136 to 713 s each on 16 vCPUs (AMD EPYC, Intel Xeon).", "RPBE single point on a slab, with a search for lower electronic states, 2 runs (64 to 74 atoms): 103 to 318 s each on 16 vCPUs (AMD EPYC, Intel Xeon).", "rev-vdW-DF2 force constants of an adsorbate by finite differences in the DFT code, 2 runs (74 atoms): 1,011 to 1,363 s each on 16 vCPUs (AMD EPYC, Intel Xeon)."]}